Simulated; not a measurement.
{"material": "amorphous B₅₂P₂₂Al₁₈Li₈ oxide", "nominal_atomic_percent": {"Al": 6.82, "B": 19.7, "Li": 3.03, "O": 62.12, "P": 8.33}, "how_its_cells_were_made": "The learned potential PET-MAD-S 1.6 cooled 6 melts of about 100 atoms (starting temperature 3200 to 3900 K) at 88 to 110 K/ps, with its pressure corrected to DFT's, to 45% of their starting temperature, and then to 300 K in a few ps. VASP, in r²SCAN+rVV10 without spin, then relaxed each glass's atoms and volume at 0 K. Springs kept the hot anions from pairing. So fast a quench leaves more disorder than a real glass has, and the composition may really crystallise or unmix.", "cell": "Number 5 of 6. One cell's values scatter about the glass's.", "atoms_in_the_cell": {"Al": 6, "B": 20, "Li": 3, "O": 63, "P": 9}, "structure": {"method": "A learned potential's quench, last relaxed in r²SCAN+rVV10 by our DFT code.", "cubic_cell_side_angstrom": 10.809, "positions_angstrom": {"Al": [[4.8, 5.49, 1.82], [0.11, 1.78, 2.33], [9.02, 6.94, 0.37], [4.17, 0.6, 3.44], [4.87, 4.54, 6.43], [6.17, 7.97, 7.82]], "B": [[9.24, 1.61, 7.22], [2.6, 6.0, 9.9], [1.02, 6.58, 0.68], [6.97, 2.58, 10.17], [2.09, 10.76, 6.3], [3.53, 0.69, 8.06], [7.23, 5.76, 6.37], [6.92, 1.2, 3.23], [8.37, 9.67, 10.46], [8.69, 4.46, 9.97], [10.3, 3.61, 6.48], [8.21, 2.52, 1.61], [3.25, 2.81, 4.87], [3.06, 9.19, 4.56], [8.09, 10.05, 2.08], [2.31, 5.72, 2.76], [3.5, 10.13, 10.09], [3.54, 3.88, 10.62], [8.83, 6.11, 4.61], [5.2, 2.56, 8.41]], "Li": [[6.48, 5.11, 8.94], [0.5, 8.04, 7.83], [6.11, 3.32, 4.18]], "O": [[3.76, 9.74, 3.52], [6.26, 4.95, 2.65], [9.54, 2.51, 6.22], [2.63, 4.64, 9.94], [4.56, 4.38, 0.51], [10.77, 3.92, 7.72], [5.02, 7.07, 1.0], [3.37, 7.82, 4.96], [8.33, 10.47, 9.32], [3.98, 10.5, 8.91], [1.59, 1.87, 1.39], [3.99, 1.14, 1.74], [3.8, 6.67, 9.64], [9.46, 1.92, 1.5], [7.54, 10.8, 3.03], [9.55, 1.91, 8.52], [2.28, 0.58, 7.48], [2.1, 3.62, 5.21], [8.49, 6.11, 5.91], [8.91, 8.99, 2.52], [3.05, 10.04, 5.75], [10.66, 4.49, 5.45], [2.59, 0.12, 10.77], [6.47, 4.84, 5.74], [8.6, 0.44, 6.96], [7.53, 2.38, 2.92], [7.86, 10.25, 0.77], [7.6, 3.69, 9.59], [1.07, 2.31, 9.41], [5.98, 2.01, 9.4], [7.3, 9.22, 7.46], [0.8, 0.1, 5.72], [9.96, 3.86, 10.04], [3.78, 5.88, 6.46], [1.46, 6.69, 10.16], [5.24, 3.87, 8.05], [3.02, 1.67, 4.23], [3.83, 8.95, 10.73], [1.45, 9.08, 4.11], [8.44, 5.1, 3.75], [0.18, 0.31, 3.28], [1.24, 5.44, 3.64], [9.85, 9.52, 4.77], [7.92, 6.54, 1.72], [9.85, 9.18, 7.71], [4.42, 3.32, 5.27], [5.89, 7.96, 9.61], [3.37, 2.49, 10.56], [4.27, 1.77, 7.76], [4.62, 8.13, 7.1], [8.37, 4.1, 1.48], [9.57, 7.15, 4.06], [8.86, 8.44, 10.39], [8.53, 5.77, 9.98], [6.78, 6.36, 7.52], [7.26, 2.14, 0.57], [7.51, 8.47, 4.65], [0.34, 3.13, 3.43], [3.55, 5.32, 3.03], [10.58, 6.71, 1.06], [2.07, 6.32, 1.55], [5.73, 1.25, 3.86], [2.15, 7.63, 7.2]], "P": [[2.88, 1.43, 0.77], [8.83, 8.54, 4.03], [3.43, 7.38, 6.46], [0.92, 4.12, 4.38], [0.44, 10.15, 4.4], [4.67, 7.67, 10.46], [10.65, 2.95, 9.0], [7.75, 5.17, 2.35], [8.59, 9.92, 7.87]]}}, "density": {"method": "The volume that VASP's r²SCAN+rVV10 gave after the learned potential's quench.", "known_error": "It was 4% from the measured density (root mean square) in 45 oxide glasses and dense films.", "g_per_cm3": 2.22}, "thermal_conductivity": {"method": "Calculated by the harmonic theory of Allen and Feldman, in r²SCAN+rVV10 without spin, by our plane-wave PAW DFT code. That relaxed the cell's atoms again at its volume, to 0.003 eV/Å, and found its force constants by perturbation theory, at 500 eV and Γ. They were interpolated to 4×4×4 wavevectors, with the long-ranged forces of the Born charges. A mode's diffusivity sums its couplings to the others by the heat flux, and we gave that sum's delta function a Gaussian's standard deviation of 1.8 meV, which is four spacings of the lower half of the modes. The modes have Bose–Einstein statistics, and the structure is frozen at every temperature. Anharmonicity, the long free paths of sound waves, any electrons' heat and a film's interfaces are left out.", "known_error": "It usually reads low, and it failed its check on films. For about 55 bulk oxide glasses at room temperature, it gave a median 0.8 of the measured value, and 0.65 to 1.1 for eight in ten. About a quarter of those were measured as diffusivities, which we multiplied by our own heat capacities. For 19 oxide and nitride films the median was 0.8 too, but that range was 0.5 to 1.6, and it predicted the changes between one laboratory's films no better than assuming none. In–Zn and In–Ga–Zn oxides read 0.45 to 0.75, and no oxide of Hf or Zr could be checked. Other temperatures are nearly unchecked, and the cold values can be much lower still, as Si₃N₄'s was at 100 K.", "at_300_k_w_per_m_k": 0.72, "along_x_y_and_z_at_300_k_w_per_m_k": [0.67, 0.793, 0.695], "by_temperature_w_per_m_k": {"100 K": 0.369, "150 K": 0.495, "200 K": 0.59, "250 K": 0.662, "300 K": 0.72, "400 K": 0.804, "500 K": 0.863, "600 K": 0.904}}, "dielectric_response": {"method": "Perturbation theory in r²SCAN+rVV10 by our DFT code, on a shifted 2×2×2 mesh, with the ions' part from the harmonic modes at Γ. One soft mode can dominate that part in a cell.", "known_error": "These weren't themselves checked against measurements. In 356 oxide cells both constants were a median 2% above those of a method in VASP, whose static constant erred by about 25% against measured oxides. That one was 1.6 to 1.8 times too high for five of nine films with much La or Zr, and only 0.4 to 0.6 of the four highest measured constants, those of Nb₂O₅, SrTa₂O₆, LaLuO₃ and a bismuth borate.", "electronic_dielectric_constant": 2.26, "static_dielectric_constant": 4.61, "mean_born_charges_e": {"Al": 2.8, "B": 2.25, "Li": 1.1, "O": -1.53, "P": 3.49}}, "run_times": ["r²SCAN+rVV10 relaxation, perturbation theory with a field and Allen–Feldman sums in our DFT code (101 atoms): 442 s on 16 vCPUs (AMD EPYC)."]}